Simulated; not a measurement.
{"formula": "YCo6Si6", "space_group": "P6/mmm", "property": "Bader charges", "method": {"name": "r²SCAN, with Bader's analysis of the density", "program": "our DFT code", "known_error": "In our tests on over 100 crystals, our DFT code's and VASP's mean charges of an element differed by 0.01 e in the median, and by about 0.3 e at most, in perchlorates, where our DFT code's match a calculation with all the electrons."}, "notes": ["Sites are numbered by element in the order of the structure's list, and are given only where an element's atoms differ by 0.05 e or more.", "A Bader charge is not an oxidation state: in a salt it's usually smaller, and in an alloy it also counts how the atoms share the space.", "Our own script averages the atoms' charges, and gives any maximum of the density on a bond between two like atoms of a non-metal or metalloid to those atoms.", "Electrons between the atoms, as in an electride, count as an atom's unless the density has a maximum there.", "The remaining notes are on the crystal's structure and ground state.", "r²SCAN puts the magnetic metals Cr, Fe and Co too low in energy beside many of their compounds, so one that has been made can seem unstable, most of all where that element is among its competing phases."], "structure": {"cell": {"a": 4.903, "c": 7.553}, "sites": [["Y", "1a", 0, 0, 0], ["Co", "6i", 0.5, 0, 0.2526], ["Si", "2c", "1/3", "2/3", 0], ["Si", "2d", "1/3", "2/3", 0.5], ["Si", "2e", 0, 0, 0.3491]], "relaxed_in": "r²SCAN", "starting_structure": "a guess, made by putting other elements into a known structure and scaling its cell"}, "values": {"mean_charges_e": {"Y": 1.59, "Co": -0.4, "Si": 0.13}, "charges_of_unlike_sites_e": {"Si1": -0.1, "Si2": 0.46, "Si3": 0.04}, "mean_basin_volumes_Å3": {"Y": 12.5, "Co": 11.4, "Si": 12.7}}, "ground_state": {"method": "r²SCAN", "program": "our DFT code", "energy_above_hull_meV_per_atom": 168, "magnetic_order": "none"}, "run_times": {"this_property": ["Our DFT code, r²SCAN single point with Bader charges (13 atoms, 700 k-points): 34 s on 4 vCPUs (AMD EPYC)."]}}